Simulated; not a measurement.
{"formula": "PdCu6Au12", "space_group": "R-3", "property": "electric field gradients and quadrupole couplings", "method": {"name": "r²SCAN", "program": "dft", "known_error": "These runs use's own PAW data, which differ from the ground state's."}, "notes": ["The gradients are for atoms at rest. Vzz is the tensor's principal value of largest size. A coupling is the size of eQVzz/h, for the isotope's tabulated quadrupole moment Q (Stone, IAEA, INDC(NDS)-0833, 2021). A site's number counts its element's sites in the structure's order.", "Spin–orbit coupling is left out, which can move the gradients at and beside Au. In our tests it moved some heavy elements' by next to nothing, and Bi's in Bi₂Se₃ by over half."], "caution": "Some of these results are doubtful; see the notes after them.", "structure": {"cell": {"a": 12.22, "c": 6.884}, "sites": [["Pd", "3a", 0, 0, 0], ["Cu", "18f", 0.0324, 0.2814, 0.3306], ["Au", "18f", 0.0066, 0.1406, 0.6622], ["Au", "18f", 0.0645, 0.5587, 0.6721]], "relaxed_in": "r²SCAN", "starting_structure": "a calculated one from the Alexandria database"}, "values": {"sites": {"Pd": {"Vzz_1e21_V_per_m2": null}, "Cu": {"Vzz_1e21_V_per_m2": 0.52, "asymmetry": 0.93, "isotope": "63Cu", "quadrupole_coupling_size_MHz": 2.78, "highest_NQR_line_MHz": 1.58}, "Au1": {"Vzz_1e21_V_per_m2": 5.43, "asymmetry": 0.74, "Vzz_axis": "at 43° to its shortest bond (to Cu)", "isotope": "197Au", "quadrupole_coupling_size_MHz": 71.8, "highest_NQR_line_MHz": 39.1}, "Au2": {"Vzz_1e21_V_per_m2": 7.1, "asymmetry": 0.97, "isotope": "197Au", "quadrupole_coupling_size_MHz": 93.9, "highest_NQR_line_MHz": 53.9}}}, "ground_state": {"method": "r²SCAN", "program": "dft", "energy_above_hull_meV_per_atom": 24, "magnetic_order": "none"}, "notes_on_the_results": {"notes": ["In 10²¹ V/m², Vzz comes out as −0.31 (asymmetry 0.00) at Pd. That isn't given as a value, since it changes much with the k-points.", "At Au1, a coarser mesh of k-points changes the gradient by 5%.", "At Au2, a coarser mesh of k-points changes the gradient by 5%.", "By Löwdin's projections in the DFT code, Au1's d orbitals hold 9.76 electrons, and dxy + dx²−y² − (dxz + dyz)/2 − dz² is −0.01, with z along the axis of Vzz; Au2's d orbitals hold 9.76 electrons, and dxy + dx²−y² − (dxz + dyz)/2 − dz² is −0.01, with z along the axis of Vzz. These counts move charge from anions to cations, so they compare only between sites with like neighbours, and to about 0.03 electron. A positive imbalance makes Vzz more positive, but uneven p orbitals, which aren't counted, often outweigh it.", "The gradient at Au1 and Au2 is less sure than the known error says. Those of linear gold(I) were 11 to 38% too small, and those of square-planar gold(III) up to 1.9 mm/s off, most of all where the measured one is near zero.", "At Cu, a coarser mesh of k-points may change the gradient by up to a quarter, or by 0.04 × 10²¹ V/m² where it is small.", "Where the asymmetry is near 1, Vzz's sign and axis say little."]}, "run_times": {"this_property": ["r²SCAN single point with electric field gradients (19 atoms, 756 k-points): 1.9 min on 16 vCPUs (Intel Xeon).", "r²SCAN single point with electric field gradients on a coarser k-mesh as a check (19 atoms, 7×7×7 k-mesh): 2.1 min on 4 vCPUs (Intel Xeon).", "r²SCAN single point (19 atoms, 7×7×7 k-mesh): 30 s on 16 vCPUs (Intel Xeon).", "Together these used 47 vCPU-minutes."]}}